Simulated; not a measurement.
{"formula": "KY(TeO3)2", "space_group": "Pnma", "property": "an insulator's quasiparticle gap, as photoemission measures it", "method": {"name": "G₀W₀, starting from the crystal as relaxed in r²SCAN", "program": "dft", "settings": {"start": "r²SCAN"}, "as_run": ["G₀W₀ from r²SCAN, by the DFT code, on the structure that r²SCAN relaxed in the DFT code, with the screening's full dependence on frequency and without spin–orbit coupling or phonons."], "by_quantity": ["band gap, least direct gap: G₀W₀ from r²SCAN"], "in_general": "One step of many-body perturbation theory corrects a starting functional's band edges for screened exchange and correlation. Excitons, phonons and spin–orbit coupling, which usually lower absorption edges, are left out. Started from r²SCAN it averaged 0.1 eV above 24 simple solids' measured gaps, and started from HSE06 0.3, scattering by 0.2. From r²SCAN, shallow filled d levels left gaps too narrow, by 1.4 eV in CuCl and 0.5 in ZnO, probably partly because our basis is incomplete. The DFT code calculates the quasiparticle levels. Our own scripts extrapolate them in plane waves and k-points, interpolate the corrections onto the crystal's denser bands, and for heavy atoms may estimate spin–orbit coupling from its effect in r²SCAN."}, "notes": ["G₀W₀ from r²SCAN, by the DFT code, on the structure that r²SCAN relaxed in the DFT code, with the screening's full dependence on frequency and without spin–orbit coupling or phonons."], "structure": {"cell": {"a": 13.617, "b": 6.013, "c": 8.601}, "sites": [["K", "4c", 0.1277, 0.25, 0.002], ["Y", "4c", 0.4086, 0.25, 0.7882], ["Te", "4c", 0.1975, 0.25, 0.5055], ["Te", "4c", 0.4205, 0.25, 0.2205], ["O", "4c", 0.3318, 0.25, 0.5534], ["O", "4c", 0.4791, 0.25, 0.0242], ["O", "8d", 0.0099, 0.5135, 0.8065], ["O", "8d", 0.2012, 0.0106, 0.368]], "relaxed_in": "r²SCAN", "starting_structure": "a measured one from the Crystallography Open Database"}, "values": {"band_gap_by_G₀W₀_from_r²SCAN_in_eV": 5.3, "least_direct_gap_by_G₀W₀_from_r²SCAN_in_eV": 5.3, "excess_of_the_least_direct_gap_over_the_band_gap_by_G₀W₀_from_r²SCAN_in_eV": 0}, "notes_on_the_results": {"notes": ["Band gap by G₀W₀: 5.30 eV, direct, at Γ.", "In r²SCAN, G₀W₀'s two edge states lie 3.45 eV apart. With bare exact exchange in place of r²SCAN's exchange and correlation they would lie 10.9 eV apart, so screening takes back 5.6 eV. The quasiparticles' weights Z are 0.78 at the top and 0.82 at the bottom.", "Convergence: 8 k-points, with the screening and the empty bands cut off at 100 eV, give an unconverged 4.97 eV. Extrapolating the mesh, from 4 and 8 points, changes that by −0.01 eV. Extrapolating the basis, by runs with harder PAW files and cutoffs of up to 260 eV on a coarser mesh, and by a remainder that is fitted to higher cutoffs in small cells, changes it by +0.33 eV. The numerical error is about ±0.07 eV, mostly from the basis.", "Spin–orbit coupling changes r²SCAN's gap by under 0.02 eV."], "on_the_method": {"caveats": ["The numerical error is about ±0.07 eV, mostly from the basis."], "uncertainty_of_the_calculation": {"band gap": "0.07 eV"}}}, "run_times": {"this_calculation": ["G₀W₀@r²SCAN quasiparticle energies with their ground state, 2 runs (40 atoms): 32 s (4 k-points, 1,775 bands, 100 eV screening cutoff) and 83 s (2 k-points, 1,897 bands, 105 eV screening cutoff) on 16 vCPUs (AMD EPYC).", "G₀W₀@r²SCAN quasiparticle energies with their ground state, 3 runs (40 atoms): from 41 s (8 k-points, 1,775 bands, 100 eV screening cutoff) to 4.8 min (2 k-points, 6,880 bands, 260 eV screening cutoff) on 60 vCPUs (AMD EPYC), summing to 6.5 min.", "G₀W₀@r²SCAN quasiparticle energies with their ground state (40 atoms, 2 k-points, 1,775 bands, 100 eV screening cutoff): 84 s on 4 vCPUs (AMD EPYC).", "r²SCAN single point with band energies (40 atoms, 18 k-points, bands at 2 k-points): 25 s on 4 vCPUs (AMD EPYC).", "r²SCAN+SOC single point with band energies (40 atoms, 18 k-points, with a search for the band edges over many further k-points): 50 s on 16 vCPUs (AMD EPYC).", "Together these used 7.4 vCPU-hours."]}}